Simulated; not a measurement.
{"formula": "HfO2", "space_group": "Pnma", "property": "Bader charges", "method": {"name": "r²SCAN, with Bader's analysis of the density", "program": "our DFT code", "known_error": "In our tests on over 100 crystals, our DFT code's and VASP's mean charges of an element differed by 0.01 e in the median, and by about 0.3 e at most, in perchlorates, where our DFT code's match a calculation with all the electrons."}, "notes": ["A Bader charge is not an oxidation state: in a salt it's usually smaller, and in an alloy it also counts how the atoms share the space.", "Our own script averages the atoms' charges, and gives any maximum of the density on a bond between two like atoms of a non-metal or metalloid to those atoms.", "The values leave out spin–orbit coupling.", "The remaining notes are on the crystal's structure and ground state.", "The gap in r²SCAN is typically 20 to 30% too narrow, by our tests."], "structure": {"cell": {"a": 5.541, "b": 3.317, "c": 6.468}, "sites": [["Hf", "4c", 0.2479, 0.25, 0.109], ["O", "4c", 0.3602, 0.25, 0.4244], ["O", "4c", 0.4775, 0.25, 0.8404]], "relaxed_in": "r²SCAN", "starting_structure": "a calculated one from the Materials Project"}, "values": {"mean_charges_e": {"Hf": 2.71, "O": -1.36}, "mean_basin_volumes_Å3": {"Hf": 9.4, "O": 10.1}}, "ground_state": {"method": "r²SCAN", "program": "our DFT code", "energy_above_hull_meV_per_atom": 116, "magnetic_order": "none"}, "notes_on_the_results": {"notes": ["The remaining notes are on the crystal's structure and ground state.", "The crystal lies 116 meV per atom above another structure of this formula, a measured one (COD 1528988) in space group P2_1/c."]}, "run_times": {"this_property": ["Our DFT code, r²SCAN single point with Bader charges (12 atoms, 320 k-points): 18 s on 4 vCPUs (AMD EPYC)."]}}